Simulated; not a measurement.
{"formula": "CaBi6V4O20", "space_group": "P-1", "property": "point defect", "of": {"defect": "F on O's site", "site": ["O", "2i", 0.2462, 0.1882, 0.7595]}, "method": {"name": "r²SCAN supercell at one k-point, searched from several starting structures in PBEsol, corrected for its size, and set against HSE06's band edges", "program": "VASP 6.6.1, with our DFT code for the band edges and the permittivity, and pydefect 0.10.1 for the correction"}, "notes": ["Only the nearest neighbours are listed, so longer bonds may be left out. In such a compound of Bi and V, HSE06's gap may be too wide as well as too narrow, and the levels' depths err with it. The edges' error also passes into the formation energies of charged states, and of those with a shallow or localised carrier.", "The remaining notes are on the crystal's structure and ground state.", "With spin–orbit coupling a gap in r²SCAN is usually too narrow, so it needn't be nearer the real one than the gap without."], "caution": "Some of these results are doubtful; see the notes after them.", "structure": {"cell": {"a": 7.069, "b": 7.882, "c": 9.441, "alpha": 106.35, "beta": 94.35, "gamma": 112.91}, "sites": [["Ca", "1a", 0, 0, 0], ["Bi", "2i", 0.1975, 0.7113, 0.6714], ["Bi", "2i", 0.3491, 0.1334, 0.5214], ["Bi", "2i", 0.4205, 0.7896, 0.0699], ["V", "2i", 0.0553, 0.2704, 0.7635], ["V", "2i", 0.3363, 0.3845, 0.2543], ["O", "2i", 0.0611, 0.8052, 0.4214], ["O", "2i", 0.0961, 0.2243, 0.2652], ["O", "2i", 0.1181, 0.8355, 0.1341], ["O", "2i", 0.1653, 0.5232, 0.8351], ["O", "2i", 0.2462, 0.1882, 0.7595], ["O", "2i", 0.3366, 0.9094, 0.8939], ["O", "2i", 0.3449, 0.2925, 0.0697], ["O", "2i", 0.3565, 0.6188, 0.3082], ["O", "2i", 0.4488, 0.9651, 0.6286], ["O", "2i", 0.4675, 0.6226, 0.6332]], "relaxed_in": "r²SCAN", "starting_structure": "a calculated one from the Materials Cloud three-dimensional crystals database, as copied in the data set Massive Atomic Diversity"}, "values": {"host_band_gap_eV": 3.98, "stable_charges": [1, 0], "transition_levels": [{"charges": "+1/0", "above_valence_band_eV": 2.9, "below_conduction_band_eV": 1.08}], "formation_energy_with_fermi_level_at_valence_band_top_eV": {"+1": -1.77, "0": 1.14}, "formation_energy_with_fermi_level_in_mid_gap_eV": 0.22, "growth_for_these_energies": {"favours_the_defect": "most", "chemical_potentials_from_elements_at_0_K_eV": {"F": -3.6, "O": -2.23}, "in_equilibrium_with": ["elemental Bi", "solid BiVO₄ from the Materials Project", "solid CaF₂ from the Materials Project", "solid BiOF from the Materials Project"]}, "unpaired_electrons": {"+1": 0, "0": 1}, "capture_of_a_carrier": {"charge_before": 0, "captures": "hole", "zero_phonon_line_eV": 2.91, "relaxation_energy_eV": 1.17, "mean_phonon_energy_meV": 72, "huang_rhys_factor": 16.3, "classical_barrier_to_nonradiative_capture_eV": 0.64, "emission_peak_if_radiative_eV": 1.74, "emission_width_at_300_K_eV": 0.73}}, "ground_state": {"method": "r²SCAN", "program": "our DFT code", "energy_above_hull_meV_per_atom": 0, "magnetic_order": "none"}, "notes_on_the_results": {"notes": ["Charges from +1 to −1 were calculated, in a supercell of 93 atoms whose images lie 10.5 Å apart. There, at one mean-value k-point, away from Γ, VASP relaxed eleven defect structures with PBEsol, and then, with r²SCAN, the best at each charge that the defect held. A relaxation stops, often at its first step in the second functional, once it is predicted to gain under 4 meV more in the first or 8 meV in the second, and that gain is counted. One that runs out of steps may have up to 50 meV left. The size correction (after Kumagai and Oba) uses a static permittivity of 23 to 79 by axis. Of three sites it is on the one that is lowest at a charge of +1, by 0.02 and 0.09 eV in PBEsol. Its other charges were started only there, and on another site its levels may differ. Of the ten sites that O has, only three were calculated.", "Aligned by the mean electrostatic potential, HSE06's valence-band top lies 0.47 eV below r²SCAN's, and its conduction-band bottom 0.43 eV above r²SCAN's, whose gap is 3.08 eV with the supercell's settings. These values leave out spin–orbit coupling, which narrows the ground state's gap by 0.16 eV. Unless it is said below, a deep level stays put while those edges move, so its depth changes by that edge's shift.", "At a charge of +1, it has 1 V at 1.81 Å, where O had 1 V at 1.71 Å. At a charge of 0, with one unpaired electron and 86% of the atoms' spin on one V, it has 1 V at 1.87 Å, where O had 1 V at 1.71 Å.", "At a charge of 0 the defect can capture a hole from the valence-band top, which frees 2.91 eV. The atoms then move, by 3.3 amu^½ Å in mass-weighted distance, and give 1.17 eV to phonons, so the emission peaks at 1.74 eV. Of that relaxation, 0.30 eV is the correction for the cell's size, mostly for the ions' polarisation beyond it. The motion and its forces are only those within the cell. By the forces that set off that motion, the phonons' mean energy is 72 meV, and so the Huang–Rhys factor is 16. That makes the band 0.68 eV wide at half its height in the cold, and 0.73 eV at 300 K. The two states' parabolas cross 0.64 eV up, which is the classical barrier to capture without light. Any error in HSE06's gap passes into these energies. Stiff modes rule the phonons' mean energy, so the Huang–Rhys factor is a lower bound. The hole is taken from its band's edge, though by this method it first traps itself in this crystal, by 0.31 eV, which would lower the zero-phonon line by as much. In our tests in GaN, this method's emission peaks were 0.15 to 0.9 eV too low.", "At a charge of −1 the extra electrons spread widely from each of the search's usual starting structures that settled in PBEsol, whose conduction band lies too low. So three distorted starting structures were relaxed again at a k-point where that band lies 0.06 eV higher. None gave a settled structure with those electrons localised in the gap. A DX centre isn't ruled out.", "F₂ and O₂ are taken as no richer than at 1000 K and 1 bar, and all else is at 0 K. With the Fermi level less than 1.77 eV above the valence-band top its energy is below zero, so it would form until it had pushed the Fermi level back.", "The remaining notes are on the crystal's structure and ground state.", "The ground state's band edges weren't searched for again with spin–orbit coupling, so its gap with that may be too wide.", "Without spin–orbit coupling, a wide gap in r²SCAN of an oxide of Bi is typically within about 10% of the measured edge of absorption."], "on_the_method": {"known_error": "Twenty donors' levels were 0.15 eV from measured ones on average, but the seven deeper than 0.1 eV were 0.4 off and the worst 1.4; formation energies were 0.5 eV off for Schottky and Frenkel pairs, nearly all in halides, and a like calculation of neutral oxygen vacancies was 0.8 eV off."}}, "run_times": {"this_property": ["Our DFT code, r²SCAN single point (31 atoms, 24 k-points): 11 s on 16 vCPUs (AMD EPYC).", "Our DFT code, HSE06 single point with band energies (31 atoms, 18 k-points, bands at 4 k-points): 3.7 min on 16 vCPUs (AMD EPYC).", "Our DFT code, r²SCAN single point with band energies (31 atoms, 48 k-points, bands at 4 k-points): 14 s on 16 vCPUs (AMD EPYC).", "Our DFT code, r²SCAN DFPT Γ-point phonons, permittivity and Born charges with their ground state (31 atoms, 24 k-points, further k-points of its own for the field's response): 2.0 min on 16 vCPUs (AMD EPYC).", "Our DFT code, r²SCAN DFPT Γ-point phonons with their ground state (31 atoms, 100 k-points): 6.3 min on 16 vCPUs (AMD EPYC).", "pydefect, finite-size charge corrections, 12 runs: 2 to 4 s each on 4 vCPUs (AMD EPYC), summing to 34 s.", "Its runs, timed or not, include those on the perfect crystal, and any on an element, but not those behind its hull of competing phases."]}}